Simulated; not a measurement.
{"formula": "V5Ru6Ga", "space_group": "Cmmm", "property": "magnetic ground state among collinear orders", "method": {"name": "r²SCAN", "program": "dft", "known_error": "On metals of V to Ni other than oxides and halides in our tests, it told rightly whether a magnet has a net moment or is an antiferromagnet in 82 of 96, made strong magnets' net moments 14% too large on average, and gave moments to 13 of 22 that have no magnetic order. Its competing phases and elements may have used any of our builds. Put on one zero, their energies agreed within 0.13 meV per atom in nine of ten, but about one magnetic run in fifty ended in another state."}, "notes": ["The moments are spins alone, and a site's is that within a sphere whose radius is about 0.4 of its atom's shortest bond.", "A label such as V1 counts that element's sites, in the structure's order.", "The polarisation is averaged over about 0.1 eV.", "Moments that are too large can reverse the polarisation's sign, as they do in iron.", "In our tests r²SCAN made most magnetic metals' net moments too large, a few by over half. A weak moment can be several times too large, and even a large one may not be real."], "caution": "Some of these results are doubtful; see the notes after them.", "values": {"magnetic_order": "ferromagnetic", "kind_of_order_is_decided_in_this_method": true, "net_moment_μB_per_formula_unit": 2.99, "magnetisation_T": 0.22, "site_moments_μB": {"V1": 0.41, "V2": 0.95, "V3": 0.55, "Ru1": -0.1, "Ru2": -0.13}, "spin_polarisation_at_fermi_level_percent": 64, "list_of_orders": [{"order": "parallel spins", "energy_meV_per_magnetic_atom": 0}, {"order": "spins opposed in none of the V2–V2 pairs at 2.92 Å and all of the V1–V1 pairs at 5.99 Å (0.4 to 0.8 μB on only 3/5 of the V)", "energy_meV_per_magnetic_atom": 26}, {"order": "spins opposed in half of the V2–V2 pairs at 2.92 Å and half of the V3–V3 pairs at 3.02 Å (0.2 to 0.8 μB on only 4/5 of the V)", "energy_meV_per_magnetic_atom": 31}, {"order": "spins opposed in all of the V2–V2 pairs at 2.92 Å, all of the V3–V3 pairs at 3.02 Å and none of the V1–V1 pairs at 5.99 Å (0.3 to 0.6 μB on V)", "energy_meV_per_magnetic_atom": 33}]}, "structure": {"cell": {"a": 4.213, "b": 12.733, "c": 5.988}, "sites": [["V", "2a", 0, 0, 0], ["V", "4i", 0, 0.3294, 0], ["V", "4j", 0, 0.3351, 0.5], ["Ru", "4l", 0, 0.5, 0.2483], ["Ru", "8n", 0, 0.166, 0.2527], ["Ga", "2d", 0, 0, 0.5]], "relaxed_in": "r²SCAN", "starting_structure": "a calculated one from the Alexandria database"}, "ground_state": {"method": "r²SCAN", "program": "dft", "energy_above_hull_meV_per_atom": 15}, "notes_on_the_results": {"notes": ["By their coarse meshes of k-points, the list's energies can be several meV off.", "This is the lowest state found from 27 collinear starts. The list's distances and energies, per magnetic atom, are from rougher runs with fewer k-points, on the structure relaxed from parallel spins. With the two compared states relaxed and with the full k-points, the best other state lies 25 meV per magnetic atom higher. The list leaves out further states, from +34 up. The atoms that count as magnetic here are 4/5 of the V."]}}